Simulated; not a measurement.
{"formula": "Nb2CoNi3", "space_group": "P6_3/mmc", "property": "magnetic ground state among collinear orders", "method": {"name": "r²SCAN", "program": "dft", "known_error": "On metals of V to Ni other than oxides and halides in our tests, it told rightly whether a magnet has a net moment or is an antiferromagnet in 82 of 96, made strong magnets' net moments 14% too large on average, and gave moments to 13 of 22 that have no magnetic order. Its competing phases and elements may have used any of our builds. Put on one zero, their energies agreed within 0.13 meV per atom in nine of ten, but about one magnetic run in fifty ended in another state."}, "notes": ["The moments are spins alone, and a site's is that within a sphere whose radius is about 0.4 of its atom's shortest bond.", "The polarisation is averaged over about 0.1 eV.", "Moments that are too large can reverse the polarisation's sign, as they do in iron.", "r²SCAN puts the magnetic metals Cr, Fe and Co too low in energy beside many of their compounds, so one that has been made can seem unstable, most of all where that element is among its competing phases.", "In our tests r²SCAN made most magnetic metals' net moments too large, a few by over half. A weak moment can be several times too large, and even a large one may not be real."], "caution": "Some of these results are doubtful; see the notes after them.", "values": {"magnetic_order": "ferromagnetic", "kind_of_order_is_decided_in_this_method": true, "net_moment_μB_per_formula_unit": 2.97, "magnetisation_T": 0.45, "site_moments_μB": {"Nb": 0.23, "Co": 1.59, "Ni": 0.35}, "spin_polarisation_at_fermi_level_percent": 23, "list_of_orders": [{"order": "parallel spins", "energy_meV_per_magnetic_atom": 0}, {"order": "spins opposed in none of the Co–Co pairs at 3.91 Å and 1/3 at 4.76 Å", "energy_meV_per_magnetic_atom": 28}, {"order": "spins opposed in half of the Co–Co pairs at 3.91 Å and none at 4.76 Å", "energy_meV_per_magnetic_atom": 35}, {"order": "spins opposed in none of the Co–Co pairs at 3.91 Å and 2/3 at 4.76 Å", "energy_meV_per_magnetic_atom": 44}, {"order": "spins opposed in all of the Co–Co pairs at 3.91 Å and none at 4.76 Å", "energy_meV_per_magnetic_atom": 111}]}, "structure": {"cell": {"a": 4.756, "c": 7.829}, "sites": [["Nb", "4f", "1/3", "2/3", 0.0617], ["Co", "2a", 0, 0, 0], ["Ni", "6h", 0.8317, 0.6634, 0.25]], "relaxed_in": "r²SCAN", "starting_structure": "a calculated one from the Alexandria database"}, "ground_state": {"method": "r²SCAN", "program": "dft", "energy_above_hull_meV_per_atom": 88}, "notes_on_the_results": {"notes": ["By their coarse meshes of k-points, the list's energies can be several meV off.", "This is the lowest state found from nine collinear starts. The list's distances and energies, per Co, are from rougher runs with fewer k-points, on the structure relaxed from parallel spins. With the two compared states relaxed and with the full k-points, the best other state of short period (spins opposed in none of the pairs at 3.91 Å and 2/3 at 4.76 Å) lies 43 meV per Co higher. An order that turns over less often, as with two layers up and two down, or unevenly, as with one spin in four, lies closer to parallel spins, at +28 meV per Co in the rougher runs, but isn't counted as the best other state. At least one more order whose period is longer than the shortest in its direction lies closer too, and isn't counted either. The list leaves out further states, from +96 up."]}}